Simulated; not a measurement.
{"formula": "CdGeP2", "space_group": "I-42d", "property": "the gap and the moments in HISS, a hybrid with two range separations", "method": {"name": "a middle-range hybrid, starting from the crystal as relaxed in r²SCAN", "program": "dft", "run_in": "HISS", "in_general": "HISS has exact exchange only at middle range (Lucero et al., 2012). Spin–orbit coupling and zero-point motion are left out. Allowing for those, in our tests it usually beat HSE06 in main-group semiconductors above 1.5 eV (tetrahedral ones mostly within 0.3), copper and silver halides, and wide-gap ionic crystals, though there it stays too narrow. Narrower gaps were too wide, and transition-metal oxides' by up to 3 eV. The DFT code gives the levels and the moments, and our own scripts find the band edges among them.", "caveats": ["The authors of HISS fitted its three parameters partly to the band gaps of a small set of solids, and this crystal may have been among them."]}, "notes": ["The DFT code calculated the crystal as relaxed in r²SCAN, with no atom moved, in HISS, which has exact exchange only at middle range, on PBE: at most 36%, where two electrons are 0.8 Å apart, and none where they meet or are far apart."], "values": {"band_gap_by_HISS_in_eV": 2.09, "excess_of_the_least_direct_gap_over_the_band_gap_by_HISS_in_eV": 0}, "structure": {"cell": {"a": 5.76, "c": 10.828}, "sites": [["Cd", "4a", 0, 0, 0], ["Ge", "4b", 0, 0, 0.5], ["P", "8d", 0.2834, 0.25, 0.125]], "relaxed_in": "r²SCAN", "starting_structure": "a measured one from the Crystallography Open Database"}, "notes_on_the_results": {"notes": ["Band gap (HISS): 2.09 eV, direct, at Γ. r²SCAN's own gap is 1.25 eV, and direct."]}, "run_times": {"this_calculation": ["HISS single point with band energies (8 atoms, 75 k-points, bands at 3 k-points): 35 s on 16 vCPUs (AMD EPYC)."]}}